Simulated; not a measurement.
{"formula": "Sc3TeS", "space_group": "P2_1/m", "property": "relaxed structure and formation energy", "method": {"name": "r²SCAN", "program": "dft", "known_error": "On compounds other than oxides and halides in our tests, it missed measured formation enthalpies by 0.06 eV per atom and volumes by 1.6% on average. Its competing phases and elements may have used any of our builds. Put on one zero, their energies agreed within 0.13 meV per atom in nine of ten, but about one magnetic run in fifty ended in another state."}, "notes": ["A learned potential took the relaxation's first steps, and DFT finished it. No distortion of lower symmetry was looked for, except any that an order of spins or orbitals brings, so the crystal may be unstable against one.", "The values with spin–orbit coupling rest on a further run, with no atom moved. All the others leave it out.", "The hull is built from a list of measured and predicted phases of these elements, in the same method. Most of those were relaxed by a learned potential and then loosely by DFT, which in a few left the potential's cell as it was.", "In our tests the cohesive energies of 22 transition metals missed by 0.4 eV per atom on average, and a compound carries its elements' errors in proportion.", "The states at the Fermi level are averaged over about 0.1 eV.", "A label such as Sc1 counts that element's sites, in the structure's order.", "The formation energy is relative to hcp Sc (ferromagnetic in r²SCAN, unlike the real metal; the moments lower that metal by about 40 meV per Sc atom), trigonal Te and orthorhombic S₈.", "Our list of phases has no other structure of this formula, so none was compared."], "structure": {"cell": {"a": 6.282, "b": 3.847, "c": 8.806, "beta": 94.4}, "sites": [["Sc", "2e", 0.0145, 0.25, 0.1626], ["Sc", "2e", 0.1998, 0.25, 0.5856], ["Sc", "2e", 0.5209, 0.25, 0.1567], ["Te", "2e", 0.7088, 0.25, 0.6597], ["S", "2e", 0.2373, 0.25, 0.9231]], "relaxed_in": "r²SCAN", "before_relaxation": {"source": "a calculated one from the Alexandria database", "space_group": "P2_1/m", "cell": {"a": 6.319, "b": 3.857, "c": 8.745, "beta": 94.75}, "sites": [["Sc", "2e", 0.0169, 0.25, 0.1614], ["Sc", "2e", 0.1952, 0.25, 0.588], ["Sc", "2e", 0.5213, 0.25, 0.1557], ["Te", "2e", 0.7066, 0.25, 0.6575], ["S", "2e", 0.2363, 0.25, 0.9182]]}}, "values": {"formation_energy_eV_per_atom": -1.313, "energy_above_hull_meV_per_atom": 94, "cohesive_energy_eV_per_atom": 4.77, "band_gap_eV": 0.0, "states_at_fermi_level_per_eV_per_atom": 0.65, "unenhanced_sommerfeld_coefficient_mJ_per_K2_per_mol_of_atoms": 1.53, "density_g_per_cm3": 4.61, "volume_Å3_per_atom": 21.22, "magnetic_order": "none", "formation_energy_with_spin_orbit_eV_per_atom": -1.309, "band_gap_with_spin_orbit_eV": 0.0, "states_at_fermi_level_with_spin_orbit_per_eV_per_atom": 0.65, "dimensions_of_bonding": 3, "is_polar": false, "nearest_neighbours_Å": {"Sc–S": 2.57, "Sc–Te": 2.96}, "neighbours": {"Sc1": "3 S (2 at 2.57 and 1 at 2.62 Å), 2 Te at 2.96 Å and 6 Sc at 3.10 to 3.44 Å", "Sc2": "1 S at 2.96 Å, 4 Te (2 at 2.98, 1 at 3.20 and 1 at 3.21 Å) and 6 Sc (2 at 3.30, 2 at 3.36 and 2 at 3.42 Å)", "Sc3": "3 S (2 at 2.58 and 1 at 2.62 Å), 2 Te at 2.96 Å and 6 Sc (1 at 3.10, 1 at 3.19 and 4 at 3.36 Å)", "Te": "8 Sc at 2.96 to 3.21 Å", "S": "7 Sc (6 at 2.57 to 2.62 and 1 at 2.96 Å)"}, "lowest_mixture_of_other_formulas": [{"formula": "Sc8Te3", "space_group": "C2/m", "share_of_atoms": 0.44, "formation_energy_eV_per_atom": -0.761, "structure_is_from": "the Materials Project"}, {"formula": "Sc2TeS", "space_group": "P6_3/mmc", "share_of_atoms": 0.32, "formation_energy_eV_per_atom": -1.759, "structure_is_by_analogy": true}, {"formula": "ScS", "space_group": "P6_3/mmc", "share_of_atoms": 0.24, "formation_energy_eV_per_atom": -2.123, "structure_is_by_analogy": true}], "energy_above_that_mixture_meV_per_atom": 94}, "notes_on_the_results": {"notes": ["Through their 2 Te and 3 S, Sc1 and Sc3 each share a face with 1 Sc, edges with 8 Sc, and corners with 13 Sc (Sc–S/Te–Sc 115 to 161°). Through its 4 Te and 1 S, Sc2 shares edges with 10 Sc, and corners with 14 Sc (Sc–Te/S–Sc 80 to 161°).", "No lower state came from starting with parallel or opposed spins."]}, "run_times": {"relaxation_and_ground_state": ["The learned potential PET-MAD, first guess at the structure, which DFT may not use (10 atoms): 13 s on 4 vCPUs (Intel Xeon).", "r²SCAN single point, 4 runs (10 atoms): from 12 s (144 k-points, light settings) to 20 s (48 k-points, spin-polarised) on 4 vCPUs (AMD EPYC), summing to 59 s.", "r²SCAN single point, 9 runs: from 10 s (10 atoms, 144 k-points, spin-polarised, light settings) to 21 s (20 atoms, 80 k-points, spin-polarised, light settings) on 16 vCPUs (AMD EPYC), summing to 2.1 min.", "r²SCAN relaxation (10 atoms, 192 k-points, 6 steps): 14 s on 16 vCPUs (AMD EPYC).", "r²SCAN single point with band energies (10 atoms, 200 k-points, bands at 302 k-points): 14 s on 16 vCPUs (AMD EPYC).", "r²SCAN single point with density of states (10 atoms, 96 k-points, 768-point k-mesh for the density of states): 9 s on 16 vCPUs (AMD EPYC).", "r²SCAN+SOC single point with density of states (10 atoms, 96 k-points, 768-point k-mesh for the density of states): 39 s on 16 vCPUs (AMD EPYC).", "Together these used 58 vCPU-minutes."]}}